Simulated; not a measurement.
{"formula": "W2MoTe4Se2", "space_group": "P3m1", "property": "large polarons", "method": {"name": "r²SCAN+rVV10, by Fröhlich's model and Feynman's solution of it, from the band masses, the Born charges and the vibrations at Γ, with the response to a field in r²SCAN", "program": "dft", "known_error": "In our tests on six simple semiconductors and halides, the electrons' coupling lay within 20% of the value that follows from measurements in five (listed by Devreese, arXiv:cond-mat/0004497) and was half of it in CuCl (whose measured phonon we took from memory), and holes, edges of d or f bands and compounds of Pb, Bi or Po weren't tested."}, "notes": ["Spin–orbit coupling is left out. Where an edge is made of the levels of W or Te or Se, other than s levels, it can change that carrier's mass severalfold, and the other values change with the mass.", "Masses are in electron masses, at the polar phonons' energy from each band edge, and α is the Fröhlich coupling. The model leaves out short-range forces, which can trap a carrier whatever its α.", "The remaining notes are on the crystal's structure and ground state.", "The ground state's two gaps alone don't show whether spin–orbit coupling has inverted the bands.", "With spin–orbit coupling a gap in r²SCAN+rVV10 is usually too narrow, unless the bands are inverted, so it needn't be nearer the real one than the gap without."], "caution": "Some of these results are doubtful; see the notes after them.", "structure": {"cell": {"a": 3.451, "c": 21.482}, "sites": [["W", "1a", 0, 0, 0], ["W", "1a", 0, 0, 0.3481], ["Mo", "1b", "1/3", "2/3", 0.6654], ["Te", "1a", 0, 0, 0.5803], ["Te", "1a", 0, 0, 0.7505], ["Te", "1b", "1/3", "2/3", 0.0854], ["Te", "1b", "1/3", "2/3", 0.9146], ["Se", "1b", "1/3", "2/3", 0.2729], ["Se", "1b", "1/3", "2/3", 0.4233]], "relaxed_in": "r²SCAN+rVV10", "starting_structure": "a calculated one from the Alexandria database"}, "values": {"electron_frohlich_coupling": null, "electron_polaron_binding_meV": null, "electron_polaron_mass_m_e": null, "hole_frohlich_coupling": 0.068, "hole_polaron_binding_meV": 2.0, "hole_polaron_mass_m_e": 0.76, "mean_longitudinal_polar_phonon_meV": 29}, "ground_state": {"method": "r²SCAN+rVV10", "program": "dft", "energy_above_hull_meV_per_atom": 52, "magnetic_order": "none"}, "notes_on_the_results": {"notes": ["ε∞ is 13.38 and ε₀ is 14.0, and 1/ε∞ − 1/ε₀, as a mean over directions, is 0.00328. The longitudinal polar modes that screen most lie between 25 and 30 meV.", "Electrons, at K: by our interpolation, one of their bands is flat, or curves the other way, in some direction, so no mass is given, and the model isn't applied.", "Holes, at H: the conductivity mass is 0.75, and α uses ⟨√m⟩² = 0.97. Summed over the polar modes, α is 0.07, and with a mean phonon of 29 meV the length √(ħ/2mω) is 11.7 Å. The polaron is bound by 2.0 meV, and its mass is 0.76. With the band's anisotropy, the coupling adds to the polaron's mass, to first order, as α = 0.09 would in a round band. By direction and band, the masses run from about 0.49 to 17 or more, so one mass stands for them only roughly.", "Each band within 0.12 eV of an edge is calculated out to 0.4 Å⁻¹ from it, and interpolated smoothly between the calculated directions. The conductivity mass is from the carriers' mean squared speed in those bands, by Boltzmann's weights. Their kT is set to two fifths of the phonons' energy, so that a parabolic band's current would be carried at that energy.", "For the coupling and the range of masses, a band is taken as a parabola in each direction, which understates α and the polaron's mass where it flattens further out. Where it doesn't reach the phonons' energy, the parabola is fitted where it comes nearest to that, and is rough. In the coupling, a split-off band counts by its Boltzmann factor at 300 K, or is left out if it's over 0.04 eV away and flat in some direction. A polaron's mass is the conductivity mass times the factor that Feynman's whole solution gives for the ellipsoid that best fits its band.", "The lowest vibration at Γ, at 6 cm⁻¹, is too near zero to tell whether the crystal would distort.", "In this method a strain lowers the structure's energy, so it is mechanically unstable, and these values are for it undistorted.", "With so narrow a calculated gap, ε∞ and a light band's mass can be far off, and the polarons' values with them.", "Spin–orbit coupling more than halves the gap in r²SCAN+rVV10, so these values, which leave it out, may be far off.", "The remaining notes are on the crystal's structure and ground state.", "In r²SCAN+rVV10, a gap as narrow as this crystal's is often half the real one, or less."]}, "run_times": {"this_property": ["r²SCAN+rVV10 finite-difference Γ-point phonons with their ground state (9 atoms, 225 k-points): 1.9 min on 16 vCPUs (AMD EPYC).", "r²SCAN DFPT permittivity and Born charges with their ground state (9 atoms, 225 k-points, further k-points of its own for the field's response): 67 s on 16 vCPUs (AMD EPYC).", "r²SCAN+rVV10 single point with band energies, 2 runs (9 atoms, 144 k-points): 10 s (bands at 70 k-points) and 15 s (bands at 71 k-points) on 16 vCPUs (AMD EPYC).", "r²SCAN+rVV10 single point with band energies (9 atoms, 144 k-points, bands at 1 k-point): 15 s on 4 vCPUs (AMD EPYC).", "r²SCAN+rVV10 single point with band energies (9 atoms, 144 k-points, bands at 169 k-points): 2.1 min on 4 vCPUs (Intel Xeon).", "Together these used 64 vCPU-minutes."]}}